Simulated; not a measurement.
{"formula": "FeNi2Zn", "space_group": "P4/mmm", "property": "relaxed structure and formation energy", "method": {"name": "r²SCAN", "program": "dft", "known_error": "On magnetic metals in our tests, it missed measured formation enthalpies by 0.08 eV per atom and volumes by 2% on average. Its competing phases and elements may have used any of our builds. Put on one zero, their energies agreed within 0.13 meV per atom in nine of ten, but about one magnetic run in fifty ended in another state."}, "notes": ["A learned potential took the relaxation's first steps, and DFT finished it. No distortion of lower symmetry was looked for, except any that an order of spins or orbitals brings, so the crystal may be unstable against one.", "The hull is built from a list of measured and predicted phases of these elements, in the same method. Most of those were relaxed by a learned potential and then loosely by DFT, which in a few left the potential's cell as it was.", "In our tests the cohesive energies of 22 transition metals missed by 0.4 eV per atom on average, and a compound carries its elements' errors in proportion.", "The states at the Fermi level are averaged over about 0.1 eV.", "The formation energy is relative to ferromagnetic bcc Fe, ferromagnetic fcc Ni and hcp Zn.", "r²SCAN puts the magnetic metals Cr, Fe and Co too low in energy beside many of their compounds, so one that has been made can seem unstable, most of all where that element is among its competing phases. In our tests, the formation energies of CoSb, Co₂P, Zr₂Co, HfCo₂, FeGe, FeSi and Cr₃Si lay about 0.1 to 0.2 eV per atom above measured ones, but those of Pt's alloys with Cr or Fe (CrPt₃, FePt, FePt₃ and Fe₃Pt) lay about as far below.", "r²SCAN can give a metal moments that are too large, or that the real one lacks, and can choose the wrong order."], "caution": "Some of these results are doubtful; see the notes after them.", "values": {"formation_energy_eV_per_atom": -0.152, "energy_above_hull_meV_per_atom": 27, "cohesive_energy_eV_per_atom": 4.01, "band_gap_eV": 0.0, "states_at_fermi_level_per_eV_per_atom": 0.5, "unenhanced_sommerfeld_coefficient_mJ_per_K2_per_mol_of_atoms": 1.17, "density_g_per_cm3": 8.67, "volume_Å3_per_atom": 11.43, "magnetic_order": "ferromagnetic", "kind_of_order_is_decided_in_this_method": false, "net_moment_μB_per_formula_unit": 3.87, "dimensions_of_bonding": 3, "is_polar": false, "nearest_neighbours_Å": {"Fe–Ni": 2.48, "Ni–Zn": 2.51}, "neighbours": {"Fe": "8 Ni at 2.48 Å and 4 Fe at 2.60 Å [cuboctahedron]", "Ni": "4 Fe at 2.48 Å, 4 Zn at 2.51 Å and 4 Ni at 2.60 Å [cuboctahedron]", "Zn": "8 Ni at 2.51 Å and 4 Zn at 2.60 Å [cuboctahedron]"}, "shortest_distances_of_other_pairs_Å": {"Fe–Zn": 3.39}, "lowest_mixture_of_other_formulas": [{"formula": "FeNi", "space_group": "P4/mmm", "share_of_atoms": 0.5, "formation_energy_eV_per_atom": -0.105, "structure_is_from": "the Materials Project"}, {"formula": "NiZn", "space_group": "P4/mmm", "share_of_atoms": 0.5, "formation_energy_eV_per_atom": -0.254, "structure_is_from": "the Materials Project"}], "energy_above_that_mixture_meV_per_atom": 27}, "structure": {"cell": {"a": 2.596, "c": 6.784}, "sites": [["Fe", "1a", 0, 0, 0], ["Ni", "2h", 0.5, 0.5, 0.2468], ["Zn", "1b", 0, 0, 0.5]], "relaxed_in": "r²SCAN", "before_relaxation": {"source": "a calculated one from the Alexandria database", "space_group": "P4/mmm", "cell": {"a": 2.608, "c": 6.903}, "sites": [["Fe", "1a", 0, 0, 0], ["Ni", "2h", 0.5, 0.5, 0.2444], ["Zn", "1b", 0, 0, 0.5]]}}, "notes_on_the_results": {"notes": ["Another structure of this formula, one built by analogy with a form of MnNi₂Zn, in space group Fm-3m, lies 19 meV per atom above the crystal.", "The relaxed crystal is itself among the listed phases, one from Alexandria.", "The magnetic order is undecided, since the lowest states are too close to rank with confidence."]}, "run_times": {"relaxation_and_ground_state": ["The learned potential PET-OMat, first guess at the structure, which DFT may not use (4 atoms): 10 s on 4 vCPUs (AMD EPYC).", "r²SCAN single point, 15 runs: from 5 s (4 atoms, 726 k-points, light settings) to 63 s (16 atoms, 196 k-points, spin-polarised, light settings) on 4 vCPUs, summing to 3.3 min.", "r²SCAN single point, 5 runs (spin-polarised): from 9 s (16 atoms, 250 k-points, light settings) to 35 s (16 atoms, 1,296 k-points) on 16 vCPUs (AMD EPYC), summing to 1.7 min.", "r²SCAN relaxation (4 atoms, 784 k-points, spin-polarised, 5 steps): 41 s on 4 vCPUs (Intel Xeon).", "r²SCAN relaxation, 5 runs (spin-polarised): from 14 s (8 atoms, 392 k-points, 7 steps) to 93 s (16 atoms, 1,296 k-points, 7 steps) on 16 vCPUs (AMD EPYC), summing to 3.1 min.", "r²SCAN single point with band energies (4 atoms, 5,184 k-points, bands at 414 k-points, spin-polarised): 11 s on 16 vCPUs (AMD EPYC).", "Together these used 96 vCPU-minutes."]}}